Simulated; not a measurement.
{"formula": "Ba6Mg7F26", "space_group": "Immm", "property": "Bader charges", "method": {"name": "r²SCAN, with Bader's analysis of the density", "program": "our DFT code", "known_error": "In our tests on over 100 crystals, our DFT code's and VASP's mean charges of an element differed by 0.01 e in the median, and by about 0.3 e at most, in perchlorates, where our DFT code's match a calculation with all the electrons."}, "notes": ["A Bader charge is not an oxidation state: in a salt it's usually smaller, and in an alloy it also counts how the atoms share the space.", "Our own script averages the atoms' charges, and gives any maximum of the density on a bond between two like atoms of a non-metal or metalloid to those atoms.", "The remaining notes are on the crystal's structure and ground state.", "The gap of a halide in r²SCAN is typically 25 to 35% too narrow, by our tests."], "structure": {"cell": {"a": 5.834, "b": 12.132, "c": 15.038}, "sites": [["Ba", "4i", 0, 0, 0.1468], ["Ba", "8l", 0, 0.2395, 0.351], ["Mg", "2b", 0, 0.5, 0.5], ["Mg", "4f", 0.2532, 0.5, 0], ["Mg", "4g", 0, 0.2323, 0], ["Mg", "4j", 0.5, 0, 0.2789], ["F", "4i", 0, 0, 0.4113], ["F", "4j", 0.5, 0, 0.1303], ["F", "4j", 0.5, 0, 0.4108], ["F", "8l", 0, 0.2193, 0.1274], ["F", "8n", 0.2507, 0.1123, 0], ["F", "8n", 0.2562, 0.3367, 0], ["F", "16o", 0.2322, 0.3865, 0.2421]], "relaxed_in": "r²SCAN", "starting_structure": "a calculated one from the Materials Project"}, "values": {"mean_charges_e": {"Ba": 1.74, "Mg": 1.79, "F": -0.88}, "mean_basin_volumes_Å3": {"Ba": 22.8, "Mg": 4.4, "F": 14.0}}, "ground_state": {"method": "r²SCAN", "program": "our DFT code", "energy_above_hull_meV_per_atom": 1, "magnetic_order": "none"}, "run_times": {"this_property": ["Our DFT code, r²SCAN single point with Bader charges (39 atoms, 81 k-points): 14 s on 16 vCPUs (AMD EPYC)."]}}